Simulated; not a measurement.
{"formula": "SrGa2Si2O8", "space_group": "C2/c", "property": "point defect", "of": {"defect": "Mg on Ga's site", "site": ["Ga", "8f", 0.1301, 0.0713, 0.8804]}, "method": {"name": "r²SCAN supercell at one k-point, searched from several starting structures in PBEsol, relaxed in VASP, given its energies by single points in our DFT code, corrected for its size, and set against HSE06's band edges", "program": "VASP 6.6.1 for the supercells' structures, with our DFT code for their energies, our DFT code for the band edges and the permittivity, and pydefect 0.10.1 for the correction", "known_error": "Twenty-four acceptors' levels were 0.26 eV from measured ones on average, and mostly too deep, and localised holes were up to 0.8 eV too deep; formation energies were 0.5 eV off for Schottky and Frenkel pairs, nearly all in halides, and a like calculation of neutral oxygen vacancies was 0.8 eV off. All those tests but the oxygen vacancies' had VASP's energies for the supercells, and not our DFT code's. The cells weren't relaxed again in our DFT code, which would usually change the energies only slightly. A capture's relaxation and emission peak are more sensitive to that."}, "notes": ["Charges from +1 to −1 were calculated, in a supercell of 104 atoms whose images lie 11.8 Å apart. There, at one mean-value k-point, away from Γ, VASP relaxed twelve defect structures with PBEsol, and then, with r²SCAN, the best at each charge that the defect held. A relaxation stops, often at its first step in the second functional, once it is predicted to gain under 4 meV more in the first or 8 meV in the second, and that gain is counted. One that runs out of steps may have up to 50 meV left. The size correction (after Kumagai and Oba) uses a static permittivity of 5.7 to 10.9 by axis. Of two sites it is on the one that is lowest at a charge of −1, by 0.27 eV in PBEsol. Its other charges were started only there, and on another site its levels may differ.", "The remaining notes are on the crystal's structure and ground state.", "A real form can lie above another if it is made at high pressure or temperature. DFT can also misrank two forms, as r²SCAN puts rutile above anatase, and hcp Co above bcc.", "The gap in r²SCAN is typically 20 to 30% too narrow, by our tests."], "caution": "Some of these results are doubtful; see the notes after them.", "values": {"host_band_gap_eV": 5.86, "stable_charges": [0, -1], "further_charges_may_be_stable": true, "transition_levels": [{"charges": "0/-1", "above_valence_band_eV": 2.05, "below_conduction_band_eV": 3.81, "kind": "hole localised at the defect"}], "formation_energy_with_fermi_level_at_valence_band_top_eV": {"0": 1.87, "-1": 3.92}, "formation_energy_with_fermi_level_in_mid_gap_eV": 0.99, "growth_for_these_energies": {"favours_the_defect": "most", "chemical_potentials_from_elements_at_0_K_eV": {"Mg": -5.19, "Ga": -3.58}, "in_equilibrium_with": ["O₂ gas at 1000 K and 1 bar", "solid MgGa₂O₄ from OQMD", "solid SrMgSi₂O₆ from our own calculations"]}, "unpaired_electrons": {"0": 1, "-1": 0}, "capture_of_a_carrier": {"charge_before": 0, "captures": "electron", "zero_phonon_line_eV": 3.81, "relaxation_energy_eV": 1.5, "mean_phonon_energy_meV": 70, "huang_rhys_factor": null, "classical_barrier_to_nonradiative_capture_eV": 0.9, "emission_peak_if_radiative_eV": 2.32, "emission_width_at_300_K_eV": 0.82}}, "structure": {"cell": {"a": 13.253, "b": 13.169, "c": 8.504, "beta": 99.93}, "sites": [["Sr", "8f", 0.1842, 0.2463, 0.1993], ["Ga", "8f", 0.0799, 0.3735, 0.5242], ["Ga", "8f", 0.1301, 0.0713, 0.8804], ["Si", "8f", 0.0792, 0.1396, 0.508], ["Si", "8f", 0.1444, 0.4215, 0.9021], ["O", "8f", 0.0439, 0.1339, 0.9973], ["O", "8f", 0.059, 0.3743, 0.9977], ["O", "8f", 0.1076, 0.2503, 0.4405], ["O", "8f", 0.1189, 0.0647, 0.3795], ["O", "8f", 0.1356, 0.4568, 0.392], ["O", "8f", 0.1414, 0.1267, 0.6884], ["O", "8f", 0.1474, 0.3712, 0.729], ["O", "8f", 0.2503, 0.3751, 0.0061]], "relaxed_in": "r²SCAN", "starting_structure": "a measured one from the Crystallography Open Database"}, "ground_state": {"method": "r²SCAN", "program": "our DFT code", "energy_above_hull_meV_per_atom": 19, "magnetic_order": "none"}, "notes_on_the_results": {"notes": ["Aligned by the mean electrostatic potential, HSE06's valence-band top lies 0.83 eV below r²SCAN's, and its conduction-band bottom 0.37 eV above r²SCAN's, whose gap is 4.66 eV with the supercell's settings. Unless it is said below, a deep level stays put while those edges move, so its depth changes by that edge's shift.", "The formation energies and levels are from single points in our DFT code with r²SCAN, at the same k-point, on the structures that VASP relaxed: the perfect cell's and the defect's at charges of +1, 0 and −1, and also as the trapped hole distorts it. The elements' energies are our DFT code's too, as the chemical potentials are. The structures, the spins, the orbitals that decide which states count and the relaxation that follows a capture are VASP's. So are r²SCAN's own gap and band edges above, and the energy by which the perfect crystal traps a carrier, which therefore compares only roughly with the energies here.", "At the level (0/−1) the hole is localised on a single O (one with 1 Mg, 1 Si and 1 Sr neighbours). Its energy is taken from the orbital that it empties, in the distorted cell with that orbital filled, since r²SCAN would spread it out, and moves with the valence-band top from r²SCAN to HSE06. It isn't known whether the defect can turn positive, since no starting structure put a second hole into the first one's distortion.", "At a charge of −1, it has 4 O at 1.89 to 1.93 Å, where Ga had 4 O at 1.80 to 1.85 Å. At a charge of 0 the defect has the localised hole. 81% of its orbital is on one O, with 9% on another O nearby. The first O's bond to Si, of 1.60 Å, lengthens by 0.08 Å, its bond to Mg, of 1.92 Å, lengthens by 0.12 Å, and its bond to Sr, of 2.54 Å, lengthens by 0.39 Å.", "At a charge of 0 the defect can capture an electron from the conduction-band bottom, which frees 3.81 eV. The atoms then move, by 5.0 amu^½ Å in mass-weighted distance, and give 1.50 eV to phonons, so the emission peaks at 2.32 eV. Of that relaxation, 0.41 eV is the correction for the cell's size, mostly for the ions' polarisation beyond it. The motion and its forces are only those within the cell. By the forces that set off that motion, the phonons' mean energy is 70 meV, and so the Huang–Rhys factor is 21. That makes the band 0.76 eV wide at half its height in the cold, and 0.82 eV at 300 K. The two states' parabolas cross 0.90 eV up, which is the classical barrier to capture without light. Any error in HSE06's gap passes into these energies. Stiff modes rule the phonons' mean energy, and far softer ones the atoms' motion, so that Huang–Rhys factor can't be trusted. The electron is taken from its band's edge, though by this method it first traps itself in this crystal, by 0.67 eV, which would lower the zero-phonon line by as much. In our tests in GaN, this method's emission peaks were 0.15 to 0.9 eV too low.", "These further numbers aren't settled. A state at a charge of +1 isn't counted, since this method can't put a further, loosely held hole on the same footing as the trapped first one. If it is counted, then by r²SCAN's own states, at +1, 0 and −1, without the trapped one, (+1/0) lies 0.63 eV above the valence-band top.", "By this method a hole also traps itself in the perfect crystal, by 1.06 eV, so no more than the rest of its depth binds it to the defect.", "O₂ is taken as no richer than at 1000 K and 1 bar, and all else is at 0 K. With the Fermi level less than 1.94 eV below the conduction-band bottom its energy is below zero, so it would form until it had pushed the Fermi level back.", "Only the nearest neighbours are listed, so longer bonds may be left out. HSE06 often makes so wide a gap too narrow, by a few tenths of an eV or, in the widest, by over 2 eV, so levels may lie further from one edge or both than is given, and one just inside the true gap may be missed. The edges' error also passes into the formation energies of charged states, and of those with a shallow or localised carrier.", "The remaining notes are on the crystal's structure and ground state.", "The crystal lies 19 meV per atom above another structure of this formula, one from the Materials Project in space group P2_1/c."]}, "run_times": {"this_property": ["Our DFT code, r²SCAN single point (52 atoms, 18 k-points): 10 s on 16 vCPUs (AMD EPYC).", "Our DFT code, HSE06 single point (52 atoms, 8 k-points): 2.1 min on 32 vCPUs (AMD EPYC).", "Our DFT code, r²SCAN single point with band energies (52 atoms, 36 k-points, bands at 4 k-points): 16 s on 16 vCPUs (AMD EPYC).", "Our DFT code, r²SCAN DFPT Γ-point phonons, permittivity and Born charges with their ground state (52 atoms, 18 k-points, further k-points of its own for the field's response): 3.8 min on 16 vCPUs (AMD EPYC).", "pydefect, finite-size charge corrections, 21 runs: 2 to 4 s each on 4 vCPUs (AMD EPYC), summing to 61 s.", "Our DFT code, r²SCAN single point, 5 runs (104 atoms, 1 k-point): from 39 s (charged cell) to 2.2 min (spin-polarised, charged cell) on 4 vCPUs (Intel Xeon), summing to 6.7 min.", "Our DFT code, r²SCAN single point with band energies (52 atoms, 36 k-points, bands at 12 k-points): 89 s on 4 vCPUs (Intel Xeon).", "Its runs, timed or not, include those on the perfect crystal, and any on an element, but not those behind its hull of competing phases."]}}